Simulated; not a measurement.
{"series": "Guests put into the same voids of amorphous Cu₅₀Ta₅₀, in which only the guest changes", "guest": "Nb", "host": "amorphous Cu₅₀Ta₅₀", "what": "One extra Nb atom, put in turn into each cell's roomiest void and the roomiest that lies 4.5 Å or more from that, and the lowest way that was found out of the place in which it comes to rest. That can be the site of a host atom, which it has pushed away. These are single hops, often uphill or with neighbours moving too, and not a path across the film.", "method": "Plane-wave PAW DFT in our DFT code, in neutral cells at the host's own lattice, with a Gaussian smearing of 0.1 eV and no vibrational terms. r²SCAN relaxed the atoms to about 0.025 eV/Å, and ran climbing-image elastic bands to 0.06, at the one k-point (¼, ¼, ¼) and without the program's default test that a top has only one unstable direction. Its energies are single points with a search for lower electronic states, on a shifted 2×2×2 mesh, with a smooth cutoff centred on 510 eV, and are extrapolated to no smearing. PBEsol and RPBE have the same structures, scaled to the host's volume in that functional, with no relaxation or search of their own, so a very low barrier can come out negative. They start from r²SCAN's state, or for a foreign guest from V to Ni afresh, with a moment on it.", "search": "The learned potential PET-MAD-S 1.6 let the guest fall, up to six times, to any lower state that it found within 2 Å or behind a barrier under 0.3 eV. It then pulled it in up to 16 directions until it rested in a well 2 Å or more away, and relaxed up to six of those paths. r²SCAN ran up to four of the lowest. From r²SCAN's start, another learned potential then made bands to up to 32 points around the guest, and r²SCAN ran up to three of the lowest. Where r²SCAN met a lower start, both searches proposed again from there, for up to six rounds in all. r²SCAN's lowest band from the last start that moves the guest 1.8 Å or more is given, with any that ends in a well preferred.", "definitions": "The solution energy is the cell's with the guest, less the host's and that of an atom of the guest's element. Where the host relaxed to a lower state once the guest was taken out, that state is the reference (host_settled_by_eV). The barrier is the path's top over its start, and the top over the element is the sum of those two. Any settling of the glass along the path counts in its top and end. An element's reference is its crystal, relaxed in each functional: body-centred cubic Nb. A rate is (kT/h) exp(−barrier/kT), with that prefactor assumed, for a guest that is already at the start. It ignores the hop back, and so is no rate of diffusion. Neighbours lie within 0.45 Å of the sum of the two covalent radii. Charges and volumes are Bader's, and are null where the program warned of unstable basins at or beside the guest, and for Be, whose charges proved erratic. Moments are Hirshfeld's, and in a host that is otherwise no magnet a small one on the cell alone may be an artefact. atoms_near lists those within 3.6 Å of the guest, by their x, y and z from it in Å. band is at the one k-point, and gives each image's distance of the guest from its start in Å, and its energy in eV. Of the other bands, an unfinished one was usually stopped as too high, so its top is no saddle, and one to no well ends under 0.05 eV below its top. band's_warnings are the program's own codes. estimated_change_at_a_relaxed_volume_eV comes from the pressures and the bulk modulus, and isn't included in any value.", "lab_check": "This missed its check. In 16 scored cases in glasses of metals alone, the main method's mean barrier was on average 48% from the measured activation energy of diffusion (Hahn et al., 1987; Dörner and Mehrer, 1991; Sharma et al., 1994; Faupel et al., 2003; Rigoni et al., 2024), and too low in all, where our mark was 20%. So these single hops' barriers and rates shouldn't be taken for those of long-range diffusion. Changes between guests in one glass were off by a mean of 0.18 eV, or 65% of their measured size, and 8 of the 8 over 0.3 eV had the right sign. Ag's mean barrier in CuZr was 32% over a doubtful measurement that we had set aside beforehand. No solution energy was checked.", "known_errors": "Sites differ, so in nitrides and carbides a case's mean solution energy has a standard error of about 0.24 eV (34% of its typical size), and its mean barrier one of 0.23 eV (18%). In other hosts those are 0.16 eV (26%) and 0.18 eV (16%). A missed path leaves a barrier too high, and a missed site leaves a solution energy too high and usually its barrier too low. A settling of the glass that no run exposed counts as binding, and leaves a solution energy too low. The later rounds of the search lowered the first round's top by over 0.1 eV in 161 of 791 voids. In 5% of hops the motion across the top is chiefly the host's, so the barrier of the guest's own step may differ. In 15 cases, a search twice as hard from another seed moved 90 solution energies by a mean of 0.24 eV (31% of their mean size): 22 down and 14 up by over 0.1 eV, and at worst by 2.0. It moved 88 barriers by a mean of 0.29 eV (22% of their mean size): 22 down and 24 up by over 0.1 eV, and at worst by 2.5. It moved those 15 cases' mean barriers by a mean of 0.16 eV (12% of their mean size). Going from the one k-point to the mesh moved 1309 barriers of voids and vacancies by a mean of 0.05 eV (5% of their mean size), and a 3×3×3 mesh then moved 16 voids' barriers by a mean of 0.02 eV (1% of their mean size). VASP's r²SCAN, on the same structures, differed from 23 barriers by a mean of 0.005 eV (0.5% of their mean size). The test of a top's order left 13 voids' barriers unchanged, 12 of them in metallic glasses. Three more, in trial cells of nitrides, gave no comparison, as the repeat found a lower start. No larger cell was tried.", "the_host": {"cells": "3 periodic cells with no surface, chosen from four or five for a low energy and no strong Bragg peak, though so small a cell can be partly ordered or demixed. Learned potentials quenched them from the melt (NEP89, under 1 GPa, at about 2 K/ps; PET-MAD-S 1.6 at about 50 K/ps). The learned PET-MAD-S 1.6 annealed each briefly and kept whichever of 550 or more local disturbances, swaps of unlike atoms among them, lowered it, and r²SCAN relaxed it to about zero stress. Such a glass can still settle further, and a deposited film can be more porous, less pure or crystalline.", "atoms_in_a_cell": {"Cu": 50, "Ta": 50}, "in_r²SCAN_without_spin": {"density_g_cm3": 13.54, "one_cell's_rough_bulk_modulus_GPa": 190, "states_at_the_Fermi_level_per_eV_and_atom": 0.66}}, "over_the_voids": {"solution_energy_eV": {"count": 6, "mean": {"r²SCAN": 0.62, "PBEsol": 0.63, "RPBE": 0.63}, "r²SCAN's_range": [0.19, 1.27], "r²SCAN's_standard_error": 0.17, "methods'_agreement_beyond_0.05_eV": {"on_each_member's_sign": {"agree": 6, "disagree": 0}, "on_each_pair's_order": {"agree": 12, "disagree": 2, "too_close_to_tell": 1}}}, "barrier_eV": {"count": 6, "mean": {"r²SCAN": 1.44, "PBEsol": 1.37, "RPBE": 1.24}, "r²SCAN's_range": [0.65, 2.2], "r²SCAN's_standard_error": 0.23, "methods'_agreement_beyond_0.05_eV": {"on_each_member's_sign": {"agree": 6, "disagree": 0}, "on_each_pair's_order": {"agree": 14, "disagree": 1}}}, "top_over_the_element_eV": {"count": 6, "mean": {"r²SCAN": 2.06, "PBEsol": 2.0, "RPBE": 1.87}, "r²SCAN's_range": [1.34, 2.82], "r²SCAN's_standard_error": 0.2, "methods'_agreement_beyond_0.05_eV": {"on_each_member's_sign": {"agree": 6, "disagree": 0}, "on_each_pair's_order": {"agree": 13, "disagree": 0, "too_close_to_tell": 2}}}}, "voids": [{"cell": 1, "took_the_site_of_a_host_atom": "Cu", "solution_energy_eV": {"r²SCAN": 0.87, "PBEsol": 0.78, "RPBE": 0.7}, "barrier_eV": {"r²SCAN": 1.33, "PBEsol": 1.35, "RPBE": 1.13}, "top_over_the_element_eV": {"r²SCAN": 2.2, "PBEsol": 2.13, "RPBE": 1.82}, "end_over_start_eV": {"r²SCAN": -0.37, "PBEsol": -0.3, "RPBE": -0.27}, "log10_of_the_hop's_rate_per_s": {"100 °C": {"r²SCAN": -5.0, "PBEsol": -5.3, "RPBE": -2.3, "spread": 3.0}, "400 °C": {"r²SCAN": 3.2, "PBEsol": 3.1, "RPBE": 4.7, "spread": 1.6}}, "in_r²SCAN": {"start's_distance_from_the_void_Å": 1.9, "at_the_start": {"neighbours": {"Cu": {"count": 11, "shortest_Å": 2.57, "mean_Å": 2.88}, "Ta": {"count": 4, "shortest_Å": 2.69, "mean_Å": 2.81}}, "charge_e": 0.6, "volume_Å³": 15.3, "moment_μB": 0.0, "atoms_near": "Cu -1.26 -0.07 2.23; Cu 1.54 -1.78 -1.20; Ta 0.18 0.00 -2.69; Cu -2.42 1.15 0.37; Ta 0.86 -1.96 1.76; Cu 2.12 1.76 0.65; Cu 1.19 0.64 2.50; Cu -2.38 -0.42 -1.50; Ta -1.00 -2.51 -0.98; Cu 2.50 0.50 -1.33; Cu -1.33 2.17 -1.39; Ta -0.38 2.56 1.33; Cu 1.02 2.47 -1.33; Cu 2.91 -0.61 1.12; Cu -2.11 -2.19 1.32"}, "host_atoms_displaced_over_1_Å_at_the_start": {"Cu": 3}, "rise_in_the_cell's_pressure_on_insertion_GPa": 2.38, "estimated_change_at_a_relaxed_volume_eV": {"solution_energy": -0.14, "barrier": -0.06}, "at_the_top": {"neighbours": {"Cu": {"count": 9, "shortest_Å": 2.41, "mean_Å": 2.7}, "Ta": {"count": 5, "shortest_Å": 2.6, "mean_Å": 3.16}}, "charge_e": 0.8, "volume_Å³": 14.2, "moment_μB": 0.0, "atoms_near": "Cu -2.20 -0.95 -0.15; Cu 2.10 0.75 0.99; Cu -1.69 1.38 1.17; Ta -0.21 -2.59 -0.09; Cu -0.33 2.56 -0.49; Ta 1.42 0.67 -2.11; Cu 2.30 -1.40 -0.39; Cu -0.13 0.22 2.76; Cu -0.63 -1.09 -2.49; Cu -1.00 1.42 -2.44; Cu -1.34 -1.83 2.12; Ta 1.70 -1.73 2.34; Cu 2.12 2.74 -0.41; Ta 0.72 2.70 2.14"}, "moving_most_across_the_top": "Cu, 2.4 Å from the guest", "at_the_end": {"neighbours": {"Cu": {"count": 10, "shortest_Å": 2.49, "mean_Å": 2.83}, "Ta": {"count": 4, "shortest_Å": 2.51, "mean_Å": 2.86}}, "charge_e": 0.67, "volume_Å³": 15.0, "moment_μB": 0.0}, "jump_Å": 2.7, "neighbours_left_behind": 8, "other_atoms_that_moved_over_1_Å": ["Cu 2.9", "Cu 2.6", "Ta 2.6", "Cu 2.4", "Ta 1.8"], "band": [[0.0, 0.0], [0.2, 0.34], [0.5, 0.88], [0.9, 1.19], [1.2, 1.32], [1.6, 1.09], [2.1, 0.96], [2.5, 0.84], [2.5, 0.68], [2.6, -0.11], [2.7, -0.25]], "other_bands'_tops_eV": ["1.32", "1.66 (unfinished)", "2.99 (unfinished)", "3.02 (unfinished)", "4.64 (unfinished)"], "moved_with_spin": false, "rise_in_the_cell's_pressure_from_start_to_top_GPa": 0.5}}, {"cell": 1, "doubts": ["Some of these results are doubtful; see the notes after them."], "solution_energy_eV": {"r²SCAN": 1.27, "PBEsol": 1.2, "RPBE": 1.15}, "barrier_eV": {"r²SCAN": 0.65, "PBEsol": 0.58, "RPBE": 0.5}, "top_over_the_element_eV": {"r²SCAN": 1.92, "PBEsol": 1.78, "RPBE": 1.65}, "end_over_start_eV": {"r²SCAN": 0.63, "PBEsol": 0.61, "RPBE": 0.48}, "log10_of_the_hop's_rate_per_s": {"100 °C": {"r²SCAN": 4.1, "PBEsol": 5.1, "RPBE": 6.2, "spread": 2.1}, "400 °C": {"r²SCAN": 8.3, "PBEsol": 8.8, "RPBE": 9.4, "spread": 1.1}}, "in_r²SCAN": {"start's_distance_from_the_void_Å": 0.6, "at_the_start": {"neighbours": {"Cu": {"count": 5, "shortest_Å": 2.48, "mean_Å": 2.65}, "Ta": {"count": 7, "shortest_Å": 2.49, "mean_Å": 2.91}}, "charge_e": 0.2, "volume_Å³": 15.5, "moment_μB": 0.0, "atoms_near": "Cu -1.71 1.24 -1.29; Ta 1.79 -1.67 -0.45; Cu 0.96 -0.97 2.12; Ta -1.04 1.57 1.76; Cu 0.41 2.47 -0.65; Ta -0.72 -1.39 -2.27; Ta -2.64 -0.75 0.48; Cu 0.61 0.97 -2.59; Cu 2.44 1.05 -1.02; Ta -0.56 -2.97 0.33; Ta 1.93 1.50 1.85"}, "host_atoms_displaced_over_1_Å_at_the_start": {"Ta": 1}, "rise_in_the_cell's_pressure_on_insertion_GPa": 2.45, "estimated_change_at_a_relaxed_volume_eV": {"solution_energy": -0.15, "barrier": -0.02}, "at_the_top": {"neighbours": {"Cu": {"count": 3, "shortest_Å": 2.47, "mean_Å": 2.83}, "Ta": {"count": 9, "shortest_Å": 2.45, "mean_Å": 2.9}}, "charge_e": 0.01, "volume_Å³": 16.6, "moment_μB": 0.0, "atoms_near": "Ta -2.26 0.94 -0.11; Cu 1.79 0.75 1.53; Ta 0.66 -2.25 -1.01; Ta 2.23 0.62 -1.20; Ta -1.03 0.30 2.53; Cu 0.11 -2.18 1.93; Ta -0.21 2.82 1.10; Ta 0.19 0.05 -3.09; Ta -2.02 -1.33 -1.94; Cu -0.80 2.42 -1.80; Ta -2.36 -2.04 0.73; Ta 2.64 -1.65 1.19"}, "moving_most_across_the_top": "the guest", "at_the_end": {"neighbours": {"Cu": {"count": 3, "shortest_Å": 2.55, "mean_Å": 2.85}, "Ta": {"count": 10, "shortest_Å": 2.54, "mean_Å": 2.97}}, "charge_e": 0.1, "volume_Å³": 16.3, "moment_μB": 0.0}, "jump_Å": 2.56, "neighbours_left_behind": 5, "other_atoms_that_moved_over_1_Å": ["Ta 1.6"], "band": [[0.0, 0.0], [0.3, 0.06], [0.7, 0.17], [1.0, 0.46], [1.3, 0.63], [1.6, 0.67], [1.8], [2.3, 0.69], [2.6, 0.59]], "other_bands'_tops_eV": ["1.15 (unfinished)", "1.41 (unfinished)", "1.47 (unfinished)", "1.61 (unfinished)", "2.54 (unfinished)"], "moved_with_spin": false, "rise_in_the_cell's_pressure_from_start_to_top_GPa": 0.17}, "notes_on_the_results": {"doubts": ["The end lies under 0.05 eV below the top, on the band or in the single points, so the guest may fall straight back."]}}, {"cell": 2, "took_the_site_of_a_host_atom": "Cu", "solution_energy_eV": {"r²SCAN": 0.19, "PBEsol": 0.21, "RPBE": 0.44}, "barrier_eV": {"r²SCAN": 1.99, "PBEsol": 1.96, "RPBE": 1.75}, "top_over_the_element_eV": {"r²SCAN": 2.19, "PBEsol": 2.18, "RPBE": 2.19}, "end_over_start_eV": {"r²SCAN": 1.71, "PBEsol": 1.7, "RPBE": 1.48}, "log10_of_the_hop's_rate_per_s": {"100 °C": {"r²SCAN": -14.0, "PBEsol": -13.6, "RPBE": -10.8, "spread": 3.2}, "400 °C": {"r²SCAN": -1.8, "PBEsol": -1.5, "RPBE": 0.0, "spread": 1.8}}, "in_r²SCAN": {"start's_distance_from_the_void_Å": 1.4, "at_the_start": {"neighbours": {"Cu": {"count": 13, "shortest_Å": 2.74, "mean_Å": 2.91}, "Ta": {"count": 4, "shortest_Å": 2.76, "mean_Å": 3.06}}, "charge_e": 0.87, "volume_Å³": 15.6, "moment_μB": 0.0, "atoms_near": "Cu 1.14 -2.19 -1.21; Ta 0.67 2.25 1.44; Cu -2.48 -1.10 -0.65; Cu 1.47 -0.08 2.37; Cu 1.70 -0.26 -2.22; Cu -0.84 -1.14 -2.43; Cu -0.83 0.18 2.69; Ta -2.45 1.21 0.89; Cu 2.41 -1.48 0.62; Cu -2.18 0.94 -1.80; Cu 0.09 1.20 -2.73; Cu 2.83 0.85 0.50; Cu 0.29 -2.25 2.08; Cu -0.90 -2.92 -0.41; Cu -1.98 -1.72 1.65; Ta -0.86 2.88 -1.03; Ta 2.00 2.38 -1.46"}, "host_atoms_displaced_over_1_Å_at_the_start": {"Cu": 2}, "rise_in_the_cell's_pressure_on_insertion_GPa": 1.96, "estimated_change_at_a_relaxed_volume_eV": {"solution_energy": -0.1, "barrier": -0.06}, "at_the_top": {"neighbours": {"Cu": {"count": 10, "shortest_Å": 2.46, "mean_Å": 2.71}, "Ta": {"count": 4, "shortest_Å": 2.97, "mean_Å": 3.38}}, "charge_e": 1.0, "volume_Å³": 14.7, "moment_μB": 0.0}, "moving_most_across_the_top": "Cu, 2.5 Å from the guest", "at_the_end": {"neighbours": {"Cu": {"count": 11, "shortest_Å": 2.45, "mean_Å": 2.85}, "Ta": {"count": 4, "shortest_Å": 2.85, "mean_Å": 3.05}}, "charge_e": 0.94, "volume_Å³": 15.1, "moment_μB": 0.0}, "jump_Å": 2.82, "neighbours_left_behind": 9, "other_atoms_that_moved_over_1_Å": ["Cu 2.7", "Cu 2.5", "Cu 1.7"], "band": [[0.0, 0.0], [0.2, 0.24], [0.6, 0.96], [0.7, 1.17], [1.0, 1.33], [1.4, 1.08], [1.5, 1.06], [1.8, 1.62], [2.2, 1.95], [2.6, 1.64], [2.8, 1.74]], "band's_warnings": ["neb_end_point"], "other_bands'_tops_eV": ["3.34 (unfinished)"], "moved_with_spin": false, "rise_in_the_cell's_pressure_from_start_to_top_GPa": 0.52}}, {"cell": 2, "took_the_site_of_a_host_atom": "Cu", "solution_energy_eV": {"r²SCAN": 0.62, "PBEsol": 0.69, "RPBE": 0.75}, "barrier_eV": {"r²SCAN": 2.2, "PBEsol": 2.11, "RPBE": 1.83}, "top_over_the_element_eV": {"r²SCAN": 2.82, "PBEsol": 2.8, "RPBE": 2.58}, "end_over_start_eV": {"r²SCAN": -0.11, "PBEsol": -0.16, "RPBE": -0.31}, "log10_of_the_hop's_rate_per_s": {"100 °C": {"r²SCAN": -16.9, "PBEsol": -15.7, "RPBE": -11.8, "spread": 5.1}, "400 °C": {"r²SCAN": -3.3, "PBEsol": -2.7, "RPBE": -0.5, "spread": 2.8}}, "in_r²SCAN": {"start's_distance_from_the_void_Å": 2.1, "at_the_start": {"neighbours": {"Cu": {"count": 4, "shortest_Å": 2.48, "mean_Å": 2.79}, "Ta": {"count": 9, "shortest_Å": 2.53, "mean_Å": 3.01}}, "charge_e": 0.4, "volume_Å³": 16.1, "moment_μB": 0.0, "atoms_near": "Cu 1.54 -0.77 1.78; Ta -2.29 -0.80 0.73; Cu 0.19 2.54 -0.93; Ta 2.68 0.59 -0.33; Cu -1.30 -1.62 -1.88; Ta 1.30 -0.81 -2.36; Ta -1.97 1.04 -1.85; Ta 1.24 2.19 1.53; Cu 2.30 -2.12 -0.40; Ta -1.07 0.79 2.89; Ta -0.34 -3.15 0.25; Ta -1.96 2.46 0.80; Ta -0.43 -2.04 2.89"}, "host_atoms_displaced_over_1_Å_at_the_start": {"Cu": 3}, "rise_in_the_cell's_pressure_on_insertion_GPa": 2.28, "estimated_change_at_a_relaxed_volume_eV": {"solution_energy": -0.13, "barrier": -0.06}, "at_the_top": {"neighbours": {"Cu": {"count": 3, "shortest_Å": 2.41, "mean_Å": 2.83}, "Ta": {"count": 10, "shortest_Å": 2.47, "mean_Å": 2.99}}, "charge_e": 0.25, "volume_Å³": 16.1, "moment_μB": 0.0}, "moving_most_across_the_top": "Cu, 2.4 Å from the guest", "at_the_end": {"neighbours": {"Cu": {"count": 3, "shortest_Å": 2.5, "mean_Å": 2.76}, "Ta": {"count": 9, "shortest_Å": 2.65, "mean_Å": 2.86}}, "charge_e": 0.2, "volume_Å³": 15.7, "moment_μB": 0.0}, "jump_Å": 2.43, "neighbours_left_behind": 7, "other_atoms_that_moved_over_1_Å": ["Cu 2.7", "Ta 2.7", "Cu 2.6", "Cu 1.6", "Cu 1.6", "Cu 1.5", "Cu 1.0"], "band": [[0.0, 0.0], [0.6, 1.18], [1.0, 1.78], [1.0, 1.64], [1.2, 1.79], [1.8, 2.14], [2.0, 1.42], [2.4, 0.73], [2.5, 0.08], [2.4, -0.05], [2.4, -0.21]], "other_bands'_tops_eV": ["2.65 (unfinished)", "2.69 (unfinished)", "4.05 (unfinished)"], "moved_with_spin": false, "rise_in_the_cell's_pressure_from_start_to_top_GPa": 0.51}}, {"cell": 3, "took_the_site_of_a_host_atom": "Ta", "solution_energy_eV": {"r²SCAN": 0.23, "PBEsol": 0.28, "RPBE": 0.28}, "barrier_eV": {"r²SCAN": 1.11, "PBEsol": 0.98, "RPBE": 0.94}, "top_over_the_element_eV": {"r²SCAN": 1.34, "PBEsol": 1.26, "RPBE": 1.22}, "end_over_start_eV": {"r²SCAN": 0.39, "PBEsol": 0.38, "RPBE": 0.61}, "log10_of_the_hop's_rate_per_s": {"100 °C": {"r²SCAN": -2.1, "PBEsol": -0.3, "RPBE": 0.2, "spread": 2.3}, "400 °C": {"r²SCAN": 4.8, "PBEsol": 5.8, "RPBE": 6.1, "spread": 1.3}}, "in_r²SCAN": {"start's_distance_from_the_void_Å": 2.1, "at_the_start": {"neighbours": {"Cu": {"count": 7, "shortest_Å": 2.5, "mean_Å": 2.87}, "Ta": {"count": 7, "shortest_Å": 2.73, "mean_Å": 3.05}}, "charge_e": 0.62, "volume_Å³": 15.9, "moment_μB": 0.0, "atoms_near": "Cu -0.09 -1.01 2.28; Cu -0.37 2.20 -1.47; Cu -0.49 0.02 -2.66; Ta -2.49 0.75 -0.82; Cu -0.33 -2.74 0.54; Ta 2.21 -1.57 0.86; Cu -1.71 -1.79 -1.43; Ta 2.25 -0.22 -1.80; Ta 0.25 2.79 1.01; Ta 2.19 1.08 1.74; Ta 0.82 -2.40 -1.86; Cu -2.69 -1.56 0.82; Cu 2.32 2.22 -0.72; Cu -2.29 2.32 1.26"}, "host_atoms_displaced_over_1_Å_at_the_start": {"Cu": 2, "Ta": 1}, "rise_in_the_cell's_pressure_on_insertion_GPa": 2.43, "estimated_change_at_a_relaxed_volume_eV": {"solution_energy": -0.14, "barrier": 0.0}, "at_the_top": {"neighbours": {"Cu": {"count": 5, "shortest_Å": 2.4, "mean_Å": 2.62}, "Ta": {"count": 7, "shortest_Å": 2.52, "mean_Å": 2.94}}, "charge_e": 0.37, "volume_Å³": 15.4, "moment_μB": 0.0, "atoms_near": "Cu 1.85 -0.86 1.27; Ta -0.91 1.25 -1.99; Cu -0.09 -1.35 -2.22; Cu -2.03 -1.61 0.21; Ta -1.57 0.55 2.06; Ta 2.22 0.25 -1.47; Cu -0.94 2.50 0.42; Cu 1.28 -2.44 -0.49; Ta 0.98 1.24 2.60; Ta -0.39 -2.31 2.07; Ta 1.61 2.76 -0.07; Ta -3.31 0.74 0.05"}, "moving_most_across_the_top": "the guest", "at_the_end": {"neighbours": {"Cu": {"count": 6, "shortest_Å": 2.52, "mean_Å": 2.76}, "Ta": {"count": 7, "shortest_Å": 2.66, "mean_Å": 2.97}}, "charge_e": 0.44, "volume_Å³": 15.8, "moment_μB": 0.0}, "jump_Å": 2.88, "neighbours_left_behind": 8, "other_atoms_that_moved_over_1_Å": ["Ta 2.7", "Cu 2.3", "Cu 2.2", "Cu 1.6", "Ta 1.4", "Cu 1.4", "Cu 1.1", "Cu 1.0"], "band": [[0.0, 0.0], [0.4, 0.17], [0.7, 0.6], [1.4, 1.18], [1.8, 1.18], [2.2, 0.97], [2.3, 0.89], [2.4, 0.95], [2.4, 0.82], [2.6, 0.53], [2.9, 0.36]], "other_bands'_tops_eV": ["1.33", "2.48 (unfinished)", "2.50 (unfinished)", "2.77 (unfinished)"], "moved_with_spin": false, "rise_in_the_cell's_pressure_from_start_to_top_GPa": 0.0}}, {"cell": 3, "took_the_site_of_a_host_atom": "Cu", "solution_energy_eV": {"PBEsol": 0.6, "RPBE": 0.45}, "barrier_eV": {"PBEsol": 1.26, "RPBE": 1.3}, "top_over_the_element_eV": {"PBEsol": 1.86, "RPBE": 1.75}, "end_over_start_eV": {"PBEsol": 0.38}, "log10_of_the_hop's_rate_per_s": {"100 °C": {"r²SCAN": -5.4, "PBEsol": -4.2, "RPBE": -4.7, "spread": 1.2}, "400 °C": {"r²SCAN": 3.0, "PBEsol": 3.7, "RPBE": 3.4, "spread": 0.7}}, "host_settled_by_eV": {"r²SCAN": 0.19}, "in_r²SCAN": {"start's_distance_from_the_void_Å": 1.6, "at_the_start": {"neighbours": {"Cu": {"count": 7, "shortest_Å": 2.72, "mean_Å": 2.98}, "Ta": {"count": 7, "shortest_Å": 2.57, "mean_Å": 2.88}}, "charge_e": 0.29, "volume_Å³": 16.4, "moment_μB": 0.0, "atoms_near": "Ta 0.77 -0.80 2.31; Cu 2.57 -0.79 -0.43; Ta -1.99 0.21 -1.85; Cu -0.35 -2.06 -1.76; Ta 0.17 2.21 -1.64; Cu 1.18 -0.31 -2.51; Ta 0.06 2.12 1.95; Cu 1.16 -2.69 0.17; Ta -1.34 -2.41 1.04; Ta -2.06 2.15 0.30; Cu 2.12 2.18 0.01; Cu 2.78 0.66 1.53; Ta -2.05 -0.06 2.55; Cu -3.35 -0.36 0.25"}, "host_atoms_displaced_over_1_Å_at_the_start": {"Cu": 3, "Ta": 1}, "rise_in_the_cell's_pressure_on_insertion_GPa": 2.5, "estimated_change_at_a_relaxed_volume_eV": {"solution_energy": -0.13, "barrier": -0.02}, "at_the_top": {"neighbours": {"Cu": {"count": 8, "shortest_Å": 2.5, "mean_Å": 2.77}, "Ta": {"count": 5, "shortest_Å": 2.62, "mean_Å": 3.09}}, "charge_e": 0.69, "volume_Å³": 15.6, "moment_μB": 0.0, "atoms_near": "Cu 1.40 -1.85 0.95; Cu 1.50 1.56 -1.39; Ta -1.60 1.72 -1.17; Cu 1.06 2.29 0.82; Ta -1.15 -1.41 1.96; Cu -2.37 -1.16 -0.67; Cu 2.76 0.22 0.41; Cu 1.08 -0.28 -2.60; Cu -0.63 -2.76 -0.39; Ta 1.00 0.46 2.76; Cu -2.99 0.80 0.88; Ta 2.62 -1.92 -1.45; Cu 0.03 -2.44 -2.59"}, "moving_most_across_the_top": "the guest", "at_the_end": {"neighbours": {"Cu": {"count": 9, "shortest_Å": 2.49, "mean_Å": 2.78}, "Ta": {"count": 5, "shortest_Å": 2.73, "mean_Å": 3.04}}, "charge_e": 0.72, "volume_Å³": 15.3, "moment_μB": 0.0}, "jump_Å": 2.67, "neighbours_left_behind": 7, "other_atoms_that_moved_over_1_Å": ["Cu 3.1", "Cu 2.8", "Cu 1.6", "Cu 1.5", "Cu 1.4", "Ta 1.3"], "band": [[0.0, 0.0], [0.1, 0.04], [0.3, 0.18], [0.5, 0.31], [0.7, 0.65], [1.0, 1.24], [1.4, 1.42], [1.9, 1.14], [2.3, 0.76], [2.5, 0.57], [2.7, 0.49]], "other_bands'_tops_eV": ["1.74", "2.03 (unfinished)", "2.19 (unfinished)", "3.09 (unfinished)"], "moved_with_spin": false, "rise_in_the_cell's_pressure_from_start_to_top_GPa": 0.18}}], "run_times": ["a search for paths on the learned potential PET-MAD-S 1.6 (101 atoms): 2,104 s on 16 vCPUs (Intel Xeon).", "r²SCAN relaxations and elastic bands in our DFT code, for a guest in a void, 14 runs (101 atoms): 31 to 122 s each on one H100.", "searches for saddles and their ends with a learned potential, and not DFT, 7 runs (101 atoms): 48 to 131 s each on one shared H100.", "a search for paths on the learned potential PET-MAD-S 1.6 (101 atoms): 2,519 s on 4 vCPUs (AMD EPYC).", "searches for lower electronic states, and single points in r²SCAN, PBEsol and RPBE, in our DFT code, 8 runs (100 to 101 atoms): 54 to 189 s each on one H100.", "r²SCAN relaxation of an element's crystal in our DFT code (1 atoms): 9 s on 8 vCPUs (AMD EPYC).", "PBEsol relaxation of an element's crystal in our DFT code (1 atoms): 7 s on 8 vCPUs (AMD EPYC).", "RPBE relaxation of an element's crystal in our DFT code (1 atoms): 6 s on 8 vCPUs (AMD EPYC).", "searches for lower electronic states, and single points in r²SCAN, PBEsol and RPBE, in our DFT code, 2 runs (100 atoms): 49 to 52 s each on one H200."]}